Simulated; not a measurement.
{"formula": "Cs2CdBiH", "space_group": "P2_1/m", "property": "electric field gradients and quadrupole couplings", "method": {"name": "r²SCAN+rVV10", "program": "dft", "known_error": "In our tests on 74 crystals, 83 quadrupole couplings of various elements lay typically 10% from the measured ones, and within 25% four times in five, though small ones can be far off."}, "notes": ["The gradients are for atoms at rest. Vzz is the tensor's principal value of largest size. A coupling is the size of eQVzz/h, for the isotope's tabulated quadrupole moment Q (Stone, IAEA, INDC(NDS)-0833, 2021, and for Bi arXiv:2503.19488). A site's number counts its element's sites in the structure's order. The gradients are calculated with harder PAW data than usual, which can change the gradients at elements other than Bi by about a tenth.", "Spin–orbit coupling is left out, which can move the gradients at and beside Bi. In our tests it moved some heavy elements' by next to nothing, and Bi's in Bi₂Se₃ by over half.", "Our tests had no ²H.", "The remaining notes are on the crystal's structure and ground state.", "Without spin–orbit coupling, the gap in r²SCAN+rVV10 of a compound of Pb, Bi or Po can be far wider than the real one, as it is in PbTe and Bi₂Te₃.", "With spin–orbit coupling a gap in r²SCAN+rVV10 is usually too narrow, so it needn't be nearer the real one than the gap without."], "caution": "Some of these results are doubtful; see the notes after them.", "structure": {"cell": {"a": 7.923, "b": 4.874, "c": 10.491, "beta": 108.08}, "sites": [["Cs", "2e", 0.1911, 0.25, 0.3981], ["Cs", "2e", 0.2076, 0.25, 0.9608], ["Cd", "2e", 0.5451, 0.25, 0.7591], ["Bi", "2e", 0.6548, 0.25, 0.287], ["H", "2e", 0.7933, 0.25, 0.8234]], "relaxed_in": "r²SCAN+rVV10", "starting_structure": "a calculated one from the Alexandria database"}, "values": {"sites": {"Cs1": {"Vzz_1e21_V_per_m2": -3.62, "asymmetry": 0.45, "isotope": "133Cs", "quadrupole_coupling_size_MHz": 0.3, "highest_NQR_line_MHz": 0.063}, "Cs2": {"Vzz_1e21_V_per_m2": -3.63, "asymmetry": 0.09, "isotope": "133Cs", "quadrupole_coupling_size_MHz": 0.301, "highest_NQR_line_MHz": 0.064}, "Cd": {"Vzz_1e21_V_per_m2": 26.9, "asymmetry": 0.1}, "Bi": {"Vzz_1e21_V_per_m2": 34.5, "asymmetry": 0.93, "Vzz_axis": "along b", "isotope": "209Bi", "quadrupole_coupling_size_MHz": 352, "highest_NQR_line_MHz": 54.4}, "H": {"Vzz_1e21_V_per_m2": 0.46, "asymmetry": 0.06, "isotope": "2H", "quadrupole_coupling_size_MHz": 0.032, "highest_NQR_line_MHz": 0.024}}}, "ground_state": {"method": "r²SCAN+rVV10", "program": "dft", "energy_above_hull_meV_per_atom": 19, "magnetic_order": "none"}, "notes_on_the_results": {"notes": ["By Löwdin's projections, Bi's p orbital along the axis of Vzz holds 1.29 electrons, and the two across it 1.40 each on average. These counts move charge from anions to cations, so they compare only between sites with like neighbours, and to about 0.03 electron. In our tests an imbalance of under 0.2 electron followed the gradient poorly.", "Where the asymmetry is near 1, Vzz's sign and axis say little."]}, "run_times": {"this_property": ["r²SCAN+rVV10 single point with electric field gradients (10 atoms, 96 k-points, 800 eV cutoff): 2.2 min on 4 vCPUs (Intel Xeon).", "r²SCAN+rVV10 single point (10 atoms, 96 k-points): 68 s on 4 vCPUs (Intel Xeon).", "Together these used 13 vCPU-minutes."]}}